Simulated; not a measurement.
{"formula": "CaAgAuIn", "space_group": "F-43m", "property": "optical response and colour of a metal", "method": {"name": "r²SCAN", "program": "dft", "known_error": "In our tests on 21 metals, its reflectance near 633 nm missed the measured one by 4 percentage points in the median, but by 19 to 28 in copper, TiN and AuAl₂, and in an earlier test by 38 in VN."}, "notes": ["The spectrum is that of independent particles, without local fields or spin–orbit coupling. The free electrons' damping isn't calculated, but taken as 0.1 eV. The transitions between bands are smeared by 0.1 eV, and their lifetimes, which would smooth peaks and dips, are left out.", "A reflectance is a flat surface's at normal incidence, and the colour is that of its mirror reflection in daylight. They and ε are means over polarisations. The film is free-standing and has that mean ε, and the sunlight is AM1.5G. The sphere is far smaller than the wavelength, and a value for a range is a mean over photon energy.", "r²SCAN puts the filled d bands of Ag and Au too high, so any transitions from them begin too low, in a true metal by some tenths of an eV.", "The lowest plasmon is taken as the first energy at which ε₁ rises through zero with an ε₂ under 2, or under 5 if that zero is sharp. The strongest peak of energy loss can lie far higher."], "structure": {"cell": {"a": 6.981}, "sites": [["Ca", "4a", 0, 0, 0], ["Ag", "4c", 0.25, 0.25, 0.25], ["Au", "4d", 0.75, 0.75, 0.75], ["In", "4b", 0.5, 0.5, 0.5]], "relaxed_in": "r²SCAN", "starting_structure": "a calculated one from the Alexandria database"}, "values": {"unscreened_plasma_energy_of_free_electrons_eV": 6.5, "lowest_plasmon_eV": 3.78, "interband_onset_eV": null, "width_of_clear_window_above_plasmon_eV": 0.0, "reflectance_percent": {"450 nm": 76, "550 nm": 83, "633 nm": 85, "650 nm": 85}, "permittivity_at_633_nm": {"ε1": -20, "ε2": 8.8}, "interband_ε2": {"0.5 eV": 56, "0.75 eV": 45, "1 eV": 38, "1.25 eV": 37, "1.5 eV": 27, "2 eV": 7.6, "3 eV": 2.8, "5 eV": 6.5}, "plasmonic_quality_−ε1/ε2_at_633_nm": 2.3, "colour_CIELAB": {"L*": 93, "a*": -1, "b*": 6, "C*": 6}, "sunlight_absorbed_by_an_opaque_piece_percent": 21, "daylight_through_a_10_nm_film_percent": 39, "absorption_of_a_small_sphere_in_water_um2_per_um3": {"400 to 700 nm": 32, "700 to 1350 nm": 2.5}, "mean_interband_ε2_from_800_to_2500_nm": 41}, "ground_state": {"method": "r²SCAN", "program": "dft", "energy_above_hull_meV_per_atom": 87, "magnetic_order": "none"}, "notes_on_the_results": {"notes": ["With the transitions between bands, the lowest plasmon lies at 3.78 eV, where the mean ε₁ rises through zero and ε₂, with the free electrons' part, is 2.9. With such a loss a zero counts only if its width is under a fifth of its energy, and this one's width is 0.75 eV.", "Up to 8 eV, the mean ε₂ of the transitions between bands has local peaks of 60 at 0.6 eV and 7.0 at 4.4 eV. It is already over 1 at 0.3 eV, the lowest energy that is looked at, so no onset is given. It is over 1 at the plasmon, so no clear window, in which it would stay under 1, opens there.", "Between 0.5 and 5 eV, a small sphere of it in water absorbs with its most prominent peak at 3.18 eV, where its cross-section for each volume is 119 μm² per μm³ and ε is −3.2 + 2.8i. The sphere's plasmon needs ε₁ near −3.5 and a small ε₂."]}, "run_times": {"this_property": ["r²SCAN single point with independent-particle optics (4 atoms, 9×9×9 k-mesh, 62 bands, k·p interpolation between the k-points): 29 s on 4 vCPUs (AMD EPYC)."]}}